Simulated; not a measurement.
{"formula": "Ni5O4(AsO4)2", "space_group": "C2", "property": "vacancy", "of": {"defect": "O vacancy", "site": ["O", "4c", 0.0928, 0.8314, 0.8615], "charge": 0}, "method": {"name": "r²SCAN+U (U = 2.4 eV on Ni) supercell, relaxed in a fixed cell", "program": "dft", "known_error": ""}, "notes": ["It is in a ferrimagnetic supercell of 76 atoms that repeats every 10.0 Å.", "With a U, the energy of elemental O has a shift that is fitted to measured formation enthalpies.", "Only the neutral defect was calculated, though in a crystal with a gap a charged one may cost less.", "An element's sites are numbered in the order in which the structure lists them.", "The remaining notes are on the crystal's structure and ground state.", "In our tests on oxides, the gap in r²SCAN with a U missed measured ones by 0.5 eV on average, and was about as often too wide as too narrow.", "r²SCAN+U can choose the wrong magnetic order, or give one to a crystal that really has none.", "With a U, an order of the d orbitals can distort a crystal far more than it really does."], "caution": "Some of these results are doubtful; see the notes after them.", "values": {"formation_energy_with_its_atom_put_in_its_element_eV": 1.13, "element_as": "O₂'s fitted energy", "change_of_net_moment_muB": -2.0}, "structure": {"cell": {"a": 9.328, "b": 8.63, "c": 5.054, "beta": 96.25}, "sites": [["Ni", "2a", 0, 0, 0], ["Ni", "2a", 0, 0.3314, 0], ["Ni", "2a", 0, 0.6637, 0], ["Ni", "2b", 0, 0.4887, 0.5], ["Ni", "2b", 0, 0.8428, 0.5], ["As", "4c", 0.1846, 0.1662, 0.5522], ["O", "4c", 0.0905, 0.4939, 0.8451], ["O", "4c", 0.0928, 0.8314, 0.8615], ["O", "4c", 0.1175, 0.1676, 0.8567], ["O", "4c", 0.1304, 0.009, 0.3735], ["O", "4c", 0.1305, 0.6623, 0.3836], ["O", "4c", 0.1309, 0.3276, 0.3768]], "relaxed_in": "r²SCAN+U (U = 2.4 eV on Ni)", "starting_structure": "a calculated one from the Materials Project"}, "ground_state": {"method": "r²SCAN+U", "program": "dft", "energy_above_hull_meV_per_atom": 96, "magnetic_order": "ferrimagnetic"}, "notes_on_the_results": {"notes": ["Of the sites that DFT relaxed, the cheapest is O2.", "Relaxing moves the nearest atoms: 3 Ni by 0.11 Å outwards on average.", "The crystal's gap in r²SCAN+U is 0.12 eV, and the vacancy leaves 1.0 electrons in the conduction band or near it. In so small a cell, the vacancy's energy can lie 0.5 eV from a lone one's.", "Taken as a simple anion's, the vacancy frees two electrons. A U can hold them on single atoms, so relaxations were started with them on chosen atoms, and with none chosen. In the lowest, they go partly to 1 Ni at 1.9 Å from the empty site. The moment within that atom's sphere is 1.6 μB, against 1.1 in the crystal. Every start ended in that state. Other placements may be lower.", "A learned potential (PET-OMat) gave DFT its first guesses, and found no other low minimum by pushing the atoms around this vacancy. Also relaxed: O1, 0.05 eV higher (its largest move is O's 0.16 Å). Further sites were relaxed only with that potential, which puts O4, O6, O5 and O3 higher, though it can misrank them.", "The crystal lies above a mixture that has elemental O, so O's chemical potential in it may be above the element's, which would raise the energy by as much.", "The remaining notes are on the crystal's structure and ground state.", "The crystal's relaxation began in space group C2/m with 19 atoms in the primitive cell, and didn't keep that symmetry."]}, "run_times": {"this_property": ["The learned potential PET-OMat, relaxations of a supercell with a vacancy (75 atoms, 6 defect positions): 63 s on 16 vCPUs (Intel Xeon).", "r²SCAN+U relaxation in a fixed cell, 7 runs (16 k-points, spin-polarised): from 2.3 min (76 atoms, 6 steps) to 4.3 min (75 atoms, 8 steps) on 16 vCPUs (AMD EPYC), summing to 21 min.", "r²SCAN+U single point, 4 runs (spin-polarised): from 20 s (19 atoms, 64 k-points) to 4.1 min (75 atoms, 60 k-points) on 16 vCPUs (AMD EPYC), summing to 9.0 min.", "Together these used 8.3 vCPU-hours.", "Its runs, timed or not, include those on the perfect crystal, but not any shared ones behind its element's energy."]}}